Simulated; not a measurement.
{"formula": "Au3TaTe4", "space_group": "P-43m", "property": "Pockels effect", "method": {"name": "r²SCAN perturbation theory for χ⁽²⁾, the Raman tensors and the Born charges, and r²SCAN+rVV10 finite displacements for the vibrations at Γ, in a clamped cell at 0 K and at low optical frequency", "program": "The DFT code, with our own scripts for combining those by Veithen, Gonze and Ghosez's formula", "known_error": "In our tests on three crystals whose gaps in r²SCAN are under 1.5 eV, CdSe's r was 0.9 times the measured one, GaAs's 1.4 times, and CuCl's had the wrong sign."}, "notes": ["r is in Voigt's notation, with x, y and z along a, b and c. Symmetry gives the entries that aren't listed, and all change sign in the inverted crystal.", "Each largest value is over all polarisations of the light and directions of the field. The field's sense, which isn't given, is the one that makes r positive, and its parts' signs follow that.", "A field E changes the refractive index n by −n³rE/2.", "A direction in square brackets is a lattice vector's.", "The values leave out spin–orbit coupling.", "The remaining notes are on the crystal's structure and ground state.", "The gap in r²SCAN+rVV10 is typically 20 to 30% too narrow, by our tests."], "values": {"largest_r_pm_per_V": 1.92, "largest_n3r_pm_per_V": 57.4, "largest_n3r_over_the_permittivity_along_the_field_pm_per_V": 5.42, "of_the_largest_r": {"light_polarised": "along [111]", "field": "along [111]", "electrons_part_pm_per_V": 1.03, "ions_part_pm_per_V": 0.88, "clamped_permittivity_along_the_field": 10.6, "vibrations_that_give_most": [{"frequency_cm-1": 57, "part_pm_per_V": 0.51, "kinetic_energy": "61% on Au and 32% on Te"}, {"frequency_cm-1": 93, "part_pm_per_V": 0.34, "kinetic_energy": "59% on Au and 32% on Ta"}]}, "r_pm_per_V": {"r41": -1.66}, "electrons_parts_pm_per_V": {"r41": -0.89}, "ions_parts_pm_per_V": {"r41": -0.77}, "refractive_index": 3.104}, "structure": {"cell": {"a": 6.212}, "sites": [["Au", "3c", 0, 0.5, 0.5], ["Ta", "1b", 0.5, 0.5, 0.5], ["Te", "4e", 0.2468, 0.2468, 0.2468]], "relaxed_in": "r²SCAN+rVV10", "starting_structure": "a calculated one from the Alexandria database"}, "ground_state": {"method": "r²SCAN+rVV10", "program": "dft", "energy_above_hull_meV_per_atom": 8, "magnetic_order": "none"}, "notes_on_the_results": {"notes": ["The electrons' response keeps r²SCAN's own gap, which is about 1.4 eV on its k-mesh, though a mesh can miss the band edges. The cell is clamped, as above its acoustic resonances, so the part that a piezoelectric strain adds is left out.", "The product n³r is largest for about the same light and field as r.", "The ratio of n³r to the clamped permittivity along the field is largest for about the same light and field as r."]}, "run_times": {"this_property": ["r²SCAN DFPT Raman tensors and χ⁽²⁾ with their ground state (8 atoms, 4×4×4 k-mesh, 7×7×7 k-mesh for the density and further k-points of its own for the field's response): 2.1 min on 16 vCPUs (Intel Xeon).", "r²SCAN+rVV10 finite-difference Γ-point phonons with their ground state (8 atoms, 54 k-points): 20 s on 16 vCPUs (AMD EPYC).", "r²SCAN DFPT permittivity and Born charges with their ground state (8 atoms, 54 k-points, further k-points of its own for the field's response): 54 s on 4 vCPUs (AMD EPYC).", "Together these used 43 vCPU-minutes."]}}